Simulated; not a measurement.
{"formula": "AgBi4F13", "space_group": "I-4", "property": "point defect", "of": {"defect": "Mg on Bi's site"}, "method": {"name": "r²SCAN supercell at one k-point, searched from several starting structures in PBEsol, corrected for its size, and set against HSE06's band edges", "program": "VASP 6.6.1, with our DFT code for the band edges and the permittivity, and pydefect 0.10.1 for the correction", "known_error": "Twenty-four acceptors' levels were 0.26 eV from measured ones on average, and mostly too deep; formation energies were 0.5 eV off for Schottky and Frenkel pairs, nearly all in halides, and a like calculation of neutral oxygen vacancies was 0.8 eV off."}, "notes": ["Charges from +1 to −1 were calculated, in a supercell of 72 atoms whose images lie 10.9 Å apart. There, at one mean-value k-point, away from Γ, VASP relaxed eight defect structures with PBEsol, and then, with r²SCAN, the best at each charge that the defect held. A relaxation stops, often at its first step in the second functional, once it is predicted to gain under 4 meV more in the first or 8 meV in the second, and that gain is counted. One that runs out of steps may have up to 50 meV left. The size correction (after Kumagai and Oba) uses a static permittivity of 20 to 36 by axis.", "The band edges are HSE06's, by our DFT code, 5.7 eV apart. Aligned by the mean electrostatic potential, HSE06's valence-band top lies 1.07 eV below r²SCAN's, and its conduction-band bottom 0.41 eV above r²SCAN's, whose gap is 4.19 eV with the supercell's settings. These values leave out spin–orbit coupling, which narrows the ground state's gap by 0.84 eV. Unless it is said below, a deep level stays put while those edges move, so its depth changes by that edge's shift.", "Only the nearest neighbours are listed, so longer bonds may be left out.", "The remaining notes are on the crystal's structure and ground state.", "r²SCAN puts Cu's and Ag's filled d levels too high, so such a compound's gap is typically 1 to 2 eV too narrow, and can close.", "With spin–orbit coupling a gap in r²SCAN is usually too narrow, so it needn't be nearer the real one than the gap without."], "caution": "Some of these results are doubtful; see the notes after them.", "structure": {"cell": {"a": 9.093, "c": 6.043}, "sites": [["Ag", "2a", 0, 0, 0], ["Bi", "8g", 0.0618, 0.2976, 0.5095], ["F", "2c", 0, 0.5, 0.25], ["F", "8g", 0.0665, 0.3588, 0.8935], ["F", "8g", 0.0834, 0.8588, 0.6871], ["F", "8g", 0.1204, 0.7704, 0.2765]], "relaxed_in": "r²SCAN", "starting_structure": "a guess, made by putting other elements into another crystal's structure, and relaxing or resizing it with learned potentials"}, "values": {"stable_charges": null, "transition_levels": null, "formation_energy_with_fermi_level_at_valence_band_top_eV": null, "formation_energy_with_fermi_level_in_mid_gap_eV": null}, "ground_state": {"method": "r²SCAN", "program": "our DFT code", "energy_above_hull_meV_per_atom": 0, "magnetic_order": "none"}, "notes_on_the_results": {"notes": ["The defect's levels aren't settled, since at a charge of +1 a run didn't finish or didn't settle.", "The study goes on without counting those runs of the defect, so none of the numbers below is settled. That leaves no calculated state at a charge of +1, though one there may be stable. It may lie far lower, so any formation energy below may be far too high, and any charge beyond those that were calculated is a guess. As the Fermi level rises through the gap, the defect's charge goes from 0 to −1. (0/−1) lies 1.63 eV above the valence-band top and 4.04 eV below the conduction-band bottom: its hole traps itself on a single Ag (one with 4 F neighbours). That comes from the closed shell's own orbital, counted from the band edge, which avoids the self-interaction that spreads such a carrier. This level moves with that edge, so HSE06's shift is no part of its depth.", "At a charge of −1, it has 6 F at 1.98 to 2.19 Å, where Bi had 9 F at 2.22 to 2.67 Å (of which 3 F are now 2.97 to 3.22 Å away), and lies 0.5 Å off the site. At a charge of 0 the defect has the trapped hole. 80% of its orbital is on one Ag. The Ag's 4 bonds to F, of 2.40 to 2.45 Å, change by between −0.29 and +0.37 Å. The Ag moves 0.66 Å relative to those neighbours.", "Formation energy, not settled: −0.47 eV with the Fermi level in mid-gap (0.74 eV at the valence-band top and −3.30 eV at the conduction-band bottom), under the conditions of growth that favour the defect most, with chemical potentials, counted from the elements at 0 K, of −8.58 eV for Mg and −6.05 eV for Bi, in equilibrium with solid BiF₃ from the Materials Project, solid AgF₂ from the Materials Project and solid MgF₂ from the Materials Project. Where the energy is below zero, the defect would form until it had moved the Fermi level.", "At a charge of 0 the defect can capture an electron from the conduction-band bottom, which frees 4.04 eV. Its luminescence isn't settled, since its levels aren't, so these numbers are only for information. The atoms then move, by 7.9 amu^½ Å in mass-weighted distance, and give 1.54 eV to phonons, so the emission peaks at 2.50 eV. Of that relaxation, 0.48 eV is the correction for the cell's size, mostly for the ions' polarisation beyond it. The motion and its forces are only those within the cell. By the forces that set off that motion, the phonons' mean energy is 41 meV, and so the Huang–Rhys factor is 37. That makes the band 0.59 eV wide at half its height in the cold, and 0.73 eV at 300 K. The two states' parabolas cross 1.0 eV up, which is the classical barrier to capture without light. Any error in HSE06's gap passes into these energies.", "At a charge of +1 at least one starting structure didn't settle, or rearranged the whole cell, and is left out."]}, "run_times": {"this_property": ["Our DFT code, r²SCAN single point (18 atoms, 45 k-points): 11 s on 4 vCPUs (AMD EPYC).", "Our DFT code, HSE06 single point with band energies (18 atoms, 3×3×3 k-mesh, bands at 3 k-points): 54 s on 16 vCPUs (AMD EPYC).", "Our DFT code, r²SCAN single point with band energies (18 atoms, 5×5×5 k-mesh, bands at 4 k-points): 29 s on 4 vCPUs (Intel Xeon).", "Our DFT code, r²SCAN DFPT Γ-point phonons, permittivity and Born charges with their ground state (18 atoms, 45 k-points, further k-points of its own for the field's response): 49 s on 16 vCPUs (AMD EPYC).", "pydefect, finite-size charge corrections, 17 runs: 2 to 4 s each on 4 vCPUs (AMD EPYC), summing to 43 s.", "Its runs, timed or not, include those on the perfect crystal, and any on an element, but not those behind its hull of competing phases."]}}